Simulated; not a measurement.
{"formula": "TiV2Ni", "space_group": "P4mm", "property": "magnetic ordering temperature, exchange couplings and magnons", "method": {"name": "r²SCAN linear response, with a classical Monte Carlo", "program": "The DFT code and UppASD 6.0.2"}, "notes": ["The spins are turned slightly, with all the electrons free to relax, and the energy is mapped on E = −Σ J e·e over pairs of unit vectors, so a positive J favours parallel spins.", "The response is on a k-mesh of 864 points, with 92 empty bands and a smearing of 0.1 eV.", "The Curie–Weiss temperature is much rougher than an ordering temperature, and can have the wrong sign where couplings compete.", "A coupling's neighbours are the number of such pairs that an atom of its first site has, on average.", "An element's sites are numbered as they come in the structure.", "The remaining notes are on the crystal's structure and ground state.", "r²SCAN can give a metal moments that are too large, or that the real one lacks, and can choose the wrong order."], "caution": "Some of these results are doubtful; see the notes after them.", "values": {"neel_temperature_K": 217, "mean_field_temperature_K": 414, "curie_weiss_temperature_K": -541, "model_keeps_the_order": true, "magnon_bandwidth_meV": 270, "fastest_magnon_speed_km_per_s": 78, "slowest_magnon_speed_km_per_s": 36, "mean_spins_with_what_they_induce_μB": {"V1": 1.01}, "chief_couplings": [{"pair": "V1–V1", "distance_Å": 3.01, "neighbours": 4, "spins": "opposed", "J_meV": -28.3}, {"pair": "V1–V1", "distance_Å": 4.26, "neighbours": 4, "spins": "parallel", "J_meV": 1.2}, {"pair": "V1–V1", "distance_Å": 6.03, "neighbours": 4, "spins": "parallel", "J_meV": -9.3}, {"pair": "V1–V1", "distance_Å": 6.74, "neighbours": 8, "spins": "opposed", "J_meV": -1.8}, {"pair": "V1–V1", "distance_Å": 7.29, "neighbours": 8, "spins": "parallel", "J_meV": 0.6}, {"pair": "V1–V1", "distance_Å": 8.52, "neighbours": 4, "spins": "parallel", "J_meV": 3.6}]}, "structure": {"cell": {"a": 3.013, "c": 5.915}, "sites": [["Ti", "1a", 0, 0, 0], ["V", "1a", 0, 0, 0.5016], ["V", "1b", 0.5, 0.5, 0.2691], ["Ni", "1b", 0.5, 0.5, 0.7504]], "relaxed_in": "r²SCAN", "starting_structure": "a calculated one from the Alexandria database"}, "ground_state": {"method": "r²SCAN", "program": "dft", "energy_above_hull_meV_per_atom": 75, "magnetic_order": "antiferromagnetic"}, "notes_on_the_results": {"notes": ["With all its spins parallel, the crystal lies 26 meV per spin above this order in r²SCAN, which is far less than in the model. So its spins don't follow the model, and none of these values can be relied on.", "In this calculation it is a metal. The moment on Ti (0.22 μB) counts as induced, and not as a spin.", "All of one atom's couplings add up to: V1 +107 meV. In such a sum each counts as positive where it favours this order. The model fades them out between 7 and 14 Å, and each sum is of the faded ones, though the chief couplings are given whole. In the model, parallel spins lie 123 meV per spin above this order, with the structure held.", "In the model this order is stable against every small turn, so no spiral, canting or other order lies lower.", "Moments this small change their size as they turn, which the model leaves out, so the temperatures may be wrong by a factor of two or more. Couplings that oppose this order cancel 31% of those that favour it. The Monte Carlo's figure is sensitive to errors in that share.", "The magnons are from linear spin-wave theory without anisotropy. The higher magnons would be broadened by the electrons' spin flips. The model holds these small moments at a fixed size, so its magnons may be far off."]}, "run_times": {"this_property": ["r²SCAN single point (8 atoms, 150 k-points, spin-polarised, light settings): 10 s on 4 vCPUs (AMD EPYC).", "r²SCAN single point with exchange couplings (8 atoms, 864 k-points, spin-polarised): 12 min on 16 vCPUs (AMD EPYC).", "UppASD, classical Heisenberg Monte Carlo temperature scan with the model's ground state and spin waves (2 spins and 224 couplings per cell, supercells of some thousands of spins): 19 s on 16 vCPUs (Intel Xeon).", "Together these used 3.3 vCPU-hours."]}}